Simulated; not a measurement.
{"title": "S (adatom) + Si (top layer) → S (top layer) + Si (adatom), on Si(001)-2×1, strained by +1.5% in its plane, with its path", "sort": "an adatom's exchange into the top layer", "process": "epitaxy on Si from the vapour, or its doping, pretreatment or contamination", "equation": "S (adatom) + Si (top layer) → S (top layer) + Si (adatom)", "surface": "Si(001)-2×1, strained by +1.5% in its plane: rows of dimers, eight to a cell. It is clean. Before the step it holds one adatom, in the lowest place that was found outside the top layer. The displaced atom ends wherever the lowest path that was found leaves it, which needn't be its own lowest place.", "series": [{"series": "an adatom's exchange into the top layer, as the dopant changes (crystal: Si; face: (001)-2×1; cover: none; strain: strained by +1.5% in its plane)", "what_changes": "the dopant", "here": "S"}, {"series": "an adatom's exchange into the top layer, as the strain changes (dopant: S; crystal: Si; face: (001)-2×1; cover: none)", "what_changes": "the strain", "here": "strained by +1.5% in its plane"}], "method": {"slab": "The slab has 7 atomic layers, and was built, before its strain, at the bulk's r²SCAN+rVV10 lattice constants. Its lowest two layers are held, as is the underside's ending of H. The top's reconstruction and cover were chosen, and weren't tested against others. For this record DFT relaxed all but the 64 held atoms of the slab's 145 (Si₁₁₂H₃₂S), in a periodic cell of 15.61 by 15.61 Å at 90° (2.44 nm²) that is 22.5 Å high.", "dft": "Plane-wave PAW DFT in our DFT code, with a cutoff of 510 eV (around which the plane waves fade out), the single k-point (0.25, 0.25), Gaussian smearing of 0.02 eV and a dipole correction. Structures were converged on r²SCAN+rVV10's own forces, to 0.03 eV/Å unless a doubt says otherwise, by our optimiser, in which a learned potential only chooses the next point. Each energy is then a single point with a search for lower electronic states, magnetic ones included. The values in HSE06-D3(BJ), rev-vdW-DF2 and RPBE are such single points on r²SCAN+rVV10's structures, and not those methods' own minima or saddles. RPBE has no dispersion term, so can put a state that dispersion binds, as it does a large adsorbed molecule, far too high.", "search": "Paths were searched with the potential PET-MAD (PET-MAD-S 1.6, learned from r²SCAN without spin), with D3(BJ) added. It relaxed 32 chains of images to 8 given ends, and found 32 paths, repeats included. 3 of the lowest paths were then tried in DFT. The record gives one that runs downhill from the gas if there is one, and otherwise the lowest, preferring those without side reactions. Each saddle has a negative curvature in DFT, and was followed down on both sides. A lower path, or another reaction altogether, may exist.", "zero_point_terms": "They are harmonic, from the vibrations of 5 atoms at and around the reacting bonds, with all the others held. Each is for r²SCAN+rVV10's own states, and needn't suit a method whose value is between others. ", "warnings": "The optimiser's points go through the program's interface for dynamics, which can warn of a trajectory's energy whenever the search jumps to an unrelated structure. A real change of electronic state at a given structure shows against its single point, and is then listed as a doubt."}, "known_errors": ["This sort of step hasn't been checked against measurements. Where 17 of our saddles' energies from the gas were set against experiments, mostly for small molecules on silicon and metals, r²SCAN+rVV10 was off by 0.38 eV on average (70% of their mean size), and too low in 16. On the same structures the error was 0.30 eV (55%) in rev-vdW-DF2, 0.28 eV (51%) in RPBE.", "In 94 random steps of this kind, a second search with two to four times the tries found a path more than 0.1 eV lower, or one with no barrier, in 6, where barriers averaged 1.0 eV. Six slower ones hadn't ended, and neither search can find a mechanism that wasn't among its routes.", "On our structures, mostly of non-metals, VASP's single points repeated 133 of r²SCAN+rVV10's barriers to 0.008 eV on average (1% of their mean size), and 159 reaction energies to 0.012 eV (1%). A finer k-mesh moved such values by under 0.01 eV on average (under 1%), and by 0.17 eV at most.", "Energies are electronic ones, extrapolated to no smearing, with no zero-point, thermal or entropy terms and no spin–orbit coupling. They hold for this slab and coverage, and the slab's size wasn't varied for this case."], "doubts": ["Some of these results are doubtful; see the notes after them."], "reacting_bonds": {"site_and_mechanism": "the S adatom takes a top Si atom's place, and pushes it out onto the surface"}, "outcome": "6 saddles were found on the path.", "values": [{"quantity": "barrier", "definition": "The energy of saddle 6 less that of the surface before the step. It's the path's largest rise from a minimum to a later saddle.", "eV": {"r²SCAN+rVV10": 1.88, "HSE06-D3(BJ)": 1.95, "rev-vdW-DF2": 1.57, "RPBE": 1.75}, "agreement": "The slab's 3 methods with dispersion span 0.38 eV, or 20% of r²SCAN+rVV10's value.", "zero_point_term_to_add_eV": {"r²SCAN+rVV10": -0.05}}, {"quantity": "reverse barrier", "definition": "The energy of saddle 6 less that of the path's end. It's the largest such rise on the way back from the path's end.", "eV": {"r²SCAN+rVV10": 0.68, "HSE06-D3(BJ)": 0.65, "rev-vdW-DF2": 0.63, "RPBE": 0.7}, "agreement": "The slab's 3 methods with dispersion span 0.05 eV, or 7% of r²SCAN+rVV10's value.", "zero_point_term_to_add_eV": {"r²SCAN+rVV10": -0.01}}, {"quantity": "reaction energy", "definition": "The energy of the path's end less that of the surface before the step. It's negative where the step releases energy. The product is the minimum in which this path ends, and may not be the lowest.", "eV": {"r²SCAN+rVV10": 1.21, "HSE06-D3(BJ)": 1.31, "rev-vdW-DF2": 0.94, "RPBE": 1.05}, "agreement": "The slab's 3 methods with dispersion agree on the sign, and span 0.37 eV, or 31% of r²SCAN+rVV10's value. RPBE, without dispersion, has the same sign as r²SCAN+rVV10.", "zero_point_term_to_add_eV": {"r²SCAN+rVV10": -0.04}}, {"quantity": "reaction energy to the lowest product found", "definition": "The same equation's energy, to the lowest product of a separate search over sites and conformers, which a learned potential proposed and DFT relaxed. No path to that product was calculated. This case's series take this value. In it Si16 is bonded to Si13, Si1 and Si29; S145 is bonded to Si28, Si32 and Si15.", "eV": {"r²SCAN+rVV10": 0.9, "HSE06-D3(BJ)": 1.04, "rev-vdW-DF2": 0.77, "RPBE": 0.99}, "agreement": "The slab's 3 methods with dispersion agree on the sign, and span 0.27 eV, or 30% of r²SCAN+rVV10's value. RPBE, without dispersion, has the same sign as r²SCAN+rVV10."}], "rate_constants": {"about": "log₁₀ of rates in s⁻¹ over one saddle at one site, by harmonic transition-state theory. Each takes its method's energies, and r²SCAN+rVV10's quantum vibrations of the atoms that the zero-point terms cover, with those under 50 cm⁻¹ raised to that. The spread is that of the methods with dispersion. It isn't the whole error, since tunnelling, other paths, anharmonic motion and the other atoms' entropy are left out. None is given where a barrier is too low for the theory, or from a molecule that the method binds by under 3kT. They haven't been checked against measurements, and aren't rates of growth or etching.", "tables": [{"of": "From the surface before the step over saddle 6. ", "rates": [{"celsius": 400, "log10_per_second": {"r²SCAN+rVV10": -0.6, "HSE06-D3(BJ)": -1.1, "rev-vdW-DF2": 1.7, "RPBE": 0.4}, "spread_in_decades": 2.8}, {"celsius": 600, "log10_per_second": {"r²SCAN+rVV10": 2.6, "HSE06-D3(BJ)": 2.2, "rev-vdW-DF2": 4.4, "RPBE": 3.4}, "spread_in_decades": 2.2}, {"celsius": 800, "log10_per_second": {"r²SCAN+rVV10": 4.6, "HSE06-D3(BJ)": 4.3, "rev-vdW-DF2": 6.1, "RPBE": 5.2}, "spread_in_decades": 1.8}, {"celsius": 1000, "log10_per_second": {"r²SCAN+rVV10": 6.0, "HSE06-D3(BJ)": 5.7, "rev-vdW-DF2": 7.2, "RPBE": 6.5}, "spread_in_decades": 1.5}]}, {"of": "Backwards from the path's end over saddle 6. ", "rates": [{"celsius": 400, "log10_per_second": {"r²SCAN+rVV10": 7.7, "HSE06-D3(BJ)": 7.9, "rev-vdW-DF2": 8.1, "RPBE": 7.5}, "spread_in_decades": 0.4}, {"celsius": 600, "log10_per_second": {"r²SCAN+rVV10": 8.9, "HSE06-D3(BJ)": 9.1, "rev-vdW-DF2": 9.1, "RPBE": 8.7}, "spread_in_decades": 0.2}, {"celsius": 800, "log10_per_second": {"r²SCAN+rVV10": 9.6, "HSE06-D3(BJ)": 9.8, "rev-vdW-DF2": 9.8, "RPBE": 9.5}, "spread_in_decades": 0.2}, {"celsius": 1000, "log10_per_second": {"r²SCAN+rVV10": 10.1, "HSE06-D3(BJ)": 10.2, "rev-vdW-DF2": 10.3, "RPBE": 10.0}, "spread_in_decades": 0.2}]}]}, "notes": ["Where two minima follow each other on the path, the saddle between them wasn't located. They can differ in conformation or in bonding.", "HSE06-D3(BJ)'s values are less sure, since the program warned of the surface before the step, saddle 1, saddle 2, saddle 3, saddle 4, saddle 5 and saddle 6 (dispersion reference change)."], "states": {"about": "All of these are r²SCAN+rVV10's, unless a key names another method. An atom's number is its place in the cell, and a bonded neighbour is any atom within about 1.3 times the sum of the covalent radii, which at a saddle can be a mere contact. Energies count from the surface before the step, with any arriving gas far away. An imaginary wavenumber is from DFT's curvature along a direction that the optimiser's model gave, so its size is a lower limit. Bader's charges are left out where their basins were doubtful, and on a slab with covalent bonds between like atoms, where their signs can mislead. Löwdin's are on another scale, and are too positive by the electrons that their orbitals miss, as their mean shows. Atoms' moments are Hirshfeld's. A slab's gap and edges are those of the whole thin slab at its k-points, surface states and underside included, so they aren't the material's own. Those points omit Γ, so they can overstate even the slab's gap, and serve only to compare states. The dipole is the whole cell's, and is positive where its positive end is on top.", "in_order": [{"state": "the surface before the step", "is": "a minimum", "energy_eV": 0.0, "bonded_neighbours_Å": {"Si16": "S145 2.19, Si15 2.30, Si28 2.36, Si32 2.36", "S145": "Si15 2.15, Si16 2.19"}, "loewdin_charges_e": {"Si16": 0.23, "S145": -0.23, "mean of all atoms": 0.04}, "gap_eV": {"r²SCAN+rVV10": 0.48, "HSE06-D3(BJ)": 0.85}, "band_edges_from_the_vacuum_eV": {"r²SCAN+rVV10": {"highest_filled": -5.32, "lowest_empty": -4.84}, "HSE06-D3(BJ)": {"highest_filled": -5.49, "lowest_empty": -4.64}}, "dipole_e_Å": -0.38}, {"state": "the path's start", "is": "a minimum", "energy_eV": 0.0}, {"state": "saddle 1", "is": "a saddle", "energy_eV": 0.1, "imaginary_wavenumber_per_cm": 110, "bonded_neighbours_Å": {"Si16": "S145 2.18, Si15 2.30, Si32 2.35, Si28 2.35", "S145": "Si15 2.16, Si16 2.18"}, "loewdin_charges_e": {"Si16": 0.23, "S145": -0.23, "mean of all atoms": 0.04}, "moments_muB": {"cell": 0.0, "Si12": -0.36, "Si11": 0.35}, "gap_eV": {"r²SCAN+rVV10": 0.38, "HSE06-D3(BJ)": 0.7}, "dipole_e_Å": -0.33}, {"state": "intermediate 1", "is": "a minimum", "energy_eV": 0.05}, {"state": "saddle 2", "is": "a saddle", "energy_eV": 1.66, "imaginary_wavenumber_per_cm": 119, "bonded_neighbours_Å": {"Si16": "S145 2.04, Si28 2.33, Si32 2.36, Si15 2.47", "S145": "Si16 2.04"}, "loewdin_charges_e": {"Si16": 0.36, "S145": -0.45, "mean of all atoms": 0.04}, "moments_muB": {"cell": 0.0, "Si15": -0.45, "Si11": 0.27}, "gap_eV": {"r²SCAN+rVV10": 0.31, "HSE06-D3(BJ)": 0.58}, "dipole_e_Å": -0.59, "other_bonds_since_the_reactants": "Si12–Si43 formed, and Si15–S145 parted"}, {"state": "intermediate 2", "is": "a minimum", "energy_eV": 1.11, "other_bonds_since_the_reactants": "Si12–Si43 and Si28–S145 formed, and Si15–S145 and Si28–Si43 parted"}, {"state": "saddle 3", "is": "a saddle", "energy_eV": 1.33, "imaginary_wavenumber_per_cm": 114, "bonded_neighbours_Å": {"Si16": "S145 2.16, Si32 2.34, Si28 2.41, Si15 2.42", "S145": "Si16 2.16, Si28 2.20"}, "loewdin_charges_e": {"Si16": 0.31, "S145": -0.26, "mean of all atoms": 0.04}, "gap_eV": {"r²SCAN+rVV10": 0.32, "HSE06-D3(BJ)": 0.62}, "dipole_e_Å": -0.41, "other_bonds_since_the_reactants": "Si28–S145 formed, and Si15–S145 parted"}, {"state": "intermediate 3", "is": "a minimum", "energy_eV": 0.99, "other_bonds_since_the_reactants": "Si28–S145 formed, and Si15–S145 parted"}, {"state": "saddle 4", "is": "a saddle", "energy_eV": 1.18, "imaginary_wavenumber_per_cm": 116, "bonded_neighbours_Å": {"Si16": "S145 2.10, Si32 2.33, Si15 2.35, Si28 2.80", "S145": "Si16 2.10, Si28 2.21"}, "loewdin_charges_e": {"Si16": 0.42, "S145": -0.23, "mean of all atoms": 0.04}, "moments_muB": {"cell": 0.0, "Si7": 0.36, "Si8": -0.35}, "gap_eV": {"r²SCAN+rVV10": 0.33, "HSE06-D3(BJ)": 0.64}, "dipole_e_Å": -0.35, "other_bonds_since_the_reactants": "Si28–S145 formed, and Si15–S145 parted"}, {"state": "intermediate 4", "is": "a minimum", "energy_eV": 1.15, "other_bonds_since_the_reactants": "Si28–S145 formed, and Si15–S145 parted"}, {"state": "saddle 5", "is": "a saddle", "energy_eV": 1.2, "imaginary_wavenumber_per_cm": 101, "bonded_neighbours_Å": {"Si16": "S145 2.10, Si32 2.34, Si15 2.34, Si28 2.75", "S145": "Si16 2.10, Si28 2.21"}, "loewdin_charges_e": {"Si16": 0.41, "S145": -0.23, "mean of all atoms": 0.04}, "moments_muB": {"cell": 0.0, "Si4": -0.33, "Si3": 0.29}, "gap_eV": {"r²SCAN+rVV10": 0.32, "HSE06-D3(BJ)": 0.61}, "dipole_e_Å": -0.35, "other_bonds_since_the_reactants": "Si28–S145 formed, and Si15–S145 parted"}, {"state": "intermediate 5", "is": "a minimum", "energy_eV": 1.06, "other_bonds_since_the_reactants": "Si28–S145 formed, and Si15–S145 parted"}, {"state": "intermediate 6", "is": "a minimum", "energy_eV": 1.82, "other_bonds_since_the_reactants": "Si16–Si31, Si28–S145 and Si32–S145 formed, and Si15–S145, Si16–Si28 and Si16–Si32 parted"}, {"state": "saddle 6", "is": "a saddle", "energy_eV": 1.88, "imaginary_wavenumber_per_cm": 78, "bonded_neighbours_Å": {"Si16": "Si15 2.31, Si31 2.47, Si3 2.62, S145 2.70", "S145": "Si32 2.22, Si28 2.28, Si16 2.70"}, "loewdin_charges_e": {"Si16": 0.2, "S145": -0.21, "mean of all atoms": 0.04}, "gap_eV": {"r²SCAN+rVV10": 0.27, "HSE06-D3(BJ)": 0.58}, "dipole_e_Å": -0.3, "other_bonds_since_the_reactants": "Si3–Si16, Si16–Si31, Si28–S145 and Si32–S145 formed, and Si15–S145, Si16–Si28 and Si16–Si32 parted"}, {"state": "intermediate 7", "is": "a minimum", "energy_eV": 1.44, "other_bonds_since_the_reactants": "Si3–Si16, Si4–Si16, Si16–Si31, Si28–S145 and Si32–S145 formed, and Si15–S145, Si16–Si28, Si16–Si32 and Si16–S145 parted"}, {"state": "the path's end", "is": "a minimum", "energy_eV": 1.21, "bonded_neighbours_Å": {"Si16": "Si3 2.28, Si4 2.33, Si15 2.86", "S145": "Si32 2.29, Si28 2.33, Si15 2.40"}, "loewdin_charges_e": {"Si16": 0.15, "S145": -0.12, "mean of all atoms": 0.04}, "gap_eV": {"r²SCAN+rVV10": 0.19, "HSE06-D3(BJ)": 0.51}, "dipole_e_Å": -0.28, "other_bonds_since_the_reactants": "Si3–Si16, Si4–Si16, Si28–S145 and Si32–S145 formed, and Si16–Si28, Si16–Si32 and Si16–S145 parted"}]}, "structures": {"about": "Positions in Å of the reacting groups and the atoms that hold them, with the vacuum along +z. The slab is periodic in its plane, so two bonded atoms may be printed a cell apart. The minima and saddles are r²SCAN+rVV10's.", "the path's start": "Si3 8.86 15.67 14.45; Si4 11.07 15.62 15.14; Si15 8.69 11.71 14.69; Si16 10.99 11.70 14.69; Si28 11.60 9.64 13.72; Si31 7.90 13.68 13.68; Si32 11.60 13.77 13.72; S145 9.80 11.71 16.53", "saddle 1": "Si3 8.87 15.67 14.45; Si4 11.08 15.60 15.19; Si15 8.64 11.73 14.71; Si16 10.94 11.76 14.72; Si28 11.62 9.75 13.70; Si31 7.89 13.70 13.67; Si32 11.59 13.79 13.72; S145 9.77 11.73 16.55", "saddle 2": "Si3 8.82 15.67 14.44; Si4 11.04 15.66 15.10; Si15 8.56 11.82 15.05; Si16 11.04 11.85 15.00; Si28 11.77 10.01 13.78; Si31 7.90 13.65 13.72; Si32 11.57 13.77 13.73; S145 12.28 11.22 16.48", "saddle 3": "Si3 8.80 15.67 14.42; Si4 11.02 15.63 15.09; Si15 8.41 11.82 15.24; Si16 10.77 11.86 14.71; Si28 11.88 9.86 13.96; Si31 7.92 13.61 13.71; Si32 11.54 13.79 13.65; S145 12.32 10.88 15.85", "saddle 4": "Si3 8.84 15.55 14.41; Si4 11.05 15.57 15.14; Si15 8.37 11.78 15.20; Si16 10.64 11.94 14.64; Si28 11.77 9.50 13.86; Si31 7.89 13.56 13.68; Si32 11.51 13.82 13.59; S145 12.20 10.85 15.55", "saddle 5": "Si3 8.64 15.57 14.53; Si4 10.87 15.64 14.63; Si15 8.33 11.76 15.19; Si16 10.61 11.86 14.65; Si28 11.77 9.50 13.85; Si31 7.87 13.54 13.68; Si32 11.54 13.70 13.54; S145 12.14 10.79 15.61", "saddle 6": "Si3 8.53 15.48 15.13; Si4 10.79 15.53 14.48; Si15 7.29 11.83 15.14; Si16 9.22 13.00 15.59; Si28 11.61 9.81 13.65; Si31 7.94 13.69 13.61; Si32 11.65 13.53 13.55; S145 11.50 11.75 14.85", "the path's end": "Si3 8.44 15.61 14.81; Si4 11.05 15.43 14.99; Si15 8.72 11.86 15.20; Si16 9.51 14.35 16.38; Si28 11.54 9.73 13.63; Si31 7.95 13.62 13.65; Si32 11.60 13.59 13.58; S145 11.08 11.71 14.77"}, "notes_on_the_results": {"doubts": ["In at least one state a bare dimer is flat, with opposed spins, where the clean face's are buckled. ", "Intermediate 6 lies 0.76 eV above intermediate 5. No path up to it was converged, so a higher saddle may lie there.", "The program warned of the lowest product in HSE06-D3(BJ) (dispersion reference change).", "A lower electronic state turned up at intermediate 7, and was relaxed there. The path itself was followed in a higher one.", "The single point of saddle 1 has a force of 0.49 eV/Å, where the run that made its structure had 0.02. That run had no spin, and the single point has moments.", "The single point of saddle 2, whose energy is the one used, lies 0.07 eV below the run that made its structure, so the two are probably in different electronic states.", "The single point of saddle 4, whose energy is the one used, lies 0.06 eV below the run that made its structure, so the two are probably in different electronic states.", "The single point of saddle 5 has a force of 0.35 eV/Å, where the run that made its structure had 0.01. That run had no spin, and the single point has moments."]}, "run_times": ["relaxations with the learned potential PET-MAD and D3(BJ), 5 runs (145 atoms): 87 to 165 s each on 8 vCPUs (AMD EPYC, Intel Xeon).", "r²SCAN+rVV10 relaxation in our DFT code, with the learned potential PET-MAD choosing the steps, 11 runs (145 atoms): 84 to 897 s each on 16 vCPUs (AMD EPYC, Intel Xeon).", "r²SCAN+rVV10 single point in our DFT code, with a search for lower electronic states, 26 runs (145 atoms): 146 to 1,089 s each on 16 vCPUs (AMD EPYC, Intel Xeon).", "search for the step's paths with the learned potential PET-MAD and D3(BJ) (145 atoms): 7,825 s on 16 vCPUs (AMD EPYC).", "r²SCAN+rVV10 search for saddles and their ends in our DFT code, with the learned potential PET-MAD choosing the steps, 2 runs (145 atoms): 5,718 to 54,029 s each on 16 vCPUs (AMD EPYC, Intel Xeon).", "rev-vdW-DF2 single point in our DFT code, with a search for lower electronic states, 2 runs (145 atoms): 455 to 663 s each on 16 vCPUs (Intel Xeon).", "RPBE single point in our DFT code, with a search for lower electronic states, 2 runs (145 atoms): 162 to 385 s each on 16 vCPUs (Intel Xeon).", "HSE06-D3(BJ) single point in our DFT code, with a search for lower electronic states, 2 runs (145 atoms): 25 to 31 s each on one H100.", "rev-vdW-DF2 single points on 7 structures in our DFT code, with a search for lower electronic states (145 atoms): 1,055 s on 16 vCPUs (AMD EPYC).", "RPBE single points on 7 structures in our DFT code, with a search for lower electronic states (145 atoms): 1,269 s on 16 vCPUs (AMD EPYC).", "HSE06-D3(BJ) single points on 7 structures in our DFT code, with a search for lower electronic states (145 atoms): 180 s on one H100.", "r²SCAN+rVV10 force constants by finite differences in our DFT code, 8 runs (145 atoms): 236 to 741 s each on 16 vCPUs (AMD EPYC, Intel Xeon)."]}